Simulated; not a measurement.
{"formula": "K2Mn3V2O8(OH)2", "space_group": "C2/m", "property": "altermagnetism and spin splitting", "method": {"name": "r²SCAN+U (U = 1.7 eV on Mn and 1 eV on V)", "program": "dft", "known_error": "Its classing of a given order agreed with a second analysis for all 137 antiferromagnets in our tests, so it is as sure as the calculated order and structure."}, "notes": ["The remaining notes are on the crystal's structure and ground state.", "In our tests on oxides of divalent Mn or Ni, the gap in r²SCAN with a U was mostly too narrow, by up to 1.8 eV.", "r²SCAN+U can choose the wrong magnetic order, or give one to a crystal that really has none."], "structure": {"cell": {"a": 15.178, "b": 6.135, "c": 5.374, "beta": 105.13}, "sites": [["K", "4i", 0.2362, 0, 0.2937], ["Mn", "2a", 0, 0, 0], ["Mn", "4h", 0, 0.2655, 0.5], ["V", "4i", 0.379, 0, 0.9076], ["O", "4i", 0.0728, 0, 0.7168], ["O", "4i", 0.2641, 0, 0.8178], ["O", "4i", 0.4147, 0, 0.2436], ["O", "8j", 0.0845, 0.2677, 0.2211], ["H", "4i", 0.1392, 0, 0.7531]], "relaxed_in": "r²SCAN+U (U = 1.7 eV on Mn and 1 eV on V)", "starting_structure": "a measured one from the Crystallography Open Database"}, "values": {"is_altermagnet": false, "largest_spin_moment_within_a_sphere_μB": 4.18}, "ground_state": {"method": "r²SCAN+U", "program": "dft", "energy_above_hull_meV_per_atom": 0, "magnetic_order": "antiferromagnetic"}, "notes_on_the_results": {"notes": ["In the calculated order, spins are opposed in all of the Mn2–Mn2 pairs at 2.88 Å and in all of the Mn1–Mn2 pairs at 3.14 Å. An element's sites are numbered as they come in the structure. The real crystal's pattern can be another.", "It isn't an altermagnet, since a translation takes one spin's atoms to the other's, which makes the two spins' bands the same at every k-point. None of the orders that were searched is one."]}}